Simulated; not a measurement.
{"formula": "RbTlH2Cl4", "space_group": "I422", "property": "effective masses", "method": {"name": "r²SCAN+rVV10 without spin–orbit coupling or phonons, as the bare bands' conductivity masses, averaged over each edge's carriers at 300 K", "program": "The DFT code and BoltzTraP2 26.3.1", "known_error": "Without spin–orbit coupling, masses in compounds of Tl, Pb, Bi, Po or At can be far off, and in our tests on two lead chalcogenides were about four times the measured ones or more."}, "notes": ["A carrier's mass is the harmonic mean over directions.", "The distance to the next band is the least at one k-point, among the states within 0.1 eV of the edge.", "Spin–orbit coupling on its heavy atoms can change the masses markedly.", "Coordinates of k are in the reciprocal axes of the conventional cell.", "The remaining notes are on the crystal's structure and ground state.", "Without spin–orbit coupling, the gap in r²SCAN+rVV10 of a halide of Tl or Pb is typically about 10% too narrow.", "With spin–orbit coupling a gap in r²SCAN+rVV10 is usually too narrow, so it needn't be nearer the real one than the gap without."], "values": {"electron_mass_mₑ": 0.63, "electron_masses_by_direction_mₑ": {"in the ab plane": 0.65, "along c": 0.59}, "electron_density_of_states_mass_mₑ": 1.1, "effective_density_of_conduction_states_at_300_K_per_cm3": 2.8e+19, "conduction_bottom_at": "zone-boundary point k = (0.5, 0.5, 0)", "distance_to_the_next_conduction_band_eV": 0.81, "hole_mass_mₑ": 0.82, "hole_masses_by_direction_mₑ": {"in the ab plane": 1.0, "along c": 0.6}, "hole_density_of_states_mass_mₑ": 0.81, "effective_density_of_valence_states_at_300_K_per_cm3": 1.8e+19, "valence_top_at": "zone-boundary point k = (0, 0, 1)", "distance_to_the_next_valence_band_eV": 0.91}, "structure": {"cell": {"a": 7.017, "c": 7.941}, "sites": [["Rb", "2a", 0, 0, 0], ["Tl", "2b", 0, 0, 0.5], ["H", "4d", 0, 0.5, 0.25], ["Cl", "8j", 0.1567, 0.6567, 0.25]], "relaxed_in": "r²SCAN+rVV10", "starting_structure": "a guess, made by putting other elements into another crystal's structure, and relaxing or resizing it with learned potentials"}, "ground_state": {"method": "r²SCAN+rVV10", "program": "dft", "energy_above_hull_meV_per_atom": 1, "magnetic_order": "none"}, "run_times": {"this_property": ["r²SCAN+rVV10 single point with band energies, 2 runs (8 atoms, 75 k-points): 6 s (bands at 9 k-points) and 9 s (bands at 40 k-points) on 4 vCPUs (AMD EPYC).", "r²SCAN+rVV10 single point with band energies, 4 runs (8 atoms, 75 k-points): from 8 s (bands at 167 k-points) to 17 s (bands at 320 k-points) on 16 vCPUs, summing to 45 s.", "BoltzTraP2, band interpolation and Boltzmann transport (8 atoms, 3 bands, 388 irreducible k-points): 13 s on 4 vCPUs (AMD EPYC).", "Together these used 14 vCPU-minutes."]}}